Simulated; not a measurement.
{"formula": "SrZnCo2F8", "space_group": "P2/m", "property": "magnetic ordering temperature, exchange couplings and magnons", "method": {"name": "r²SCAN+U (U = 2.3 eV on Co) fit to collinear orders' energies, with a classical Monte Carlo", "program": "The DFT code and UppASD 6.0.2", "known_error": "On oxides and fluorides with a U it was mostly too low, and came within a quarter of the measured ordering temperature for 7 of 9 in our first test but only 1 of 11 in a second, where it gave 0.1 to 2 times the measured one, and it was far too high for a ferromagnetic iodide."}, "notes": ["These values belong to the calculated collinear order, which may well not be the real one, and another order would have others.", "The couplings are from the energies of collinear orders, with the relaxed crystal held. 22 runs were made, in cells of up to 24 atoms. The k-meshes have 30 to 60 points.", "The model leaves out anisotropy, which can hold a collinear order against a small gain.", "The Curie–Weiss temperature is much rougher than an ordering temperature, and can have the wrong sign where couplings compete.", "A coupling's neighbours are the number of such pairs that an atom of its first site has, on average.", "With the same couplings, quantum spins S would have mean-field and Curie–Weiss temperatures (S + 1)/S times as large as these classical ones.", "With a U the couplings and magnons may still be too strong. Classical spins order too low, which can hide that in the temperature.", "The remaining notes are on the crystal's structure and ground state.", "In our tests on five chlorides and bromides, the gap in r²SCAN with a U was up to 1.5 eV too narrow. We have tested no fluoride, whose gap may be several eV too narrow.", "r²SCAN+U can choose the wrong magnetic order, or give one to a crystal that really has none."], "caution": "Some of these results are doubtful; see the notes after them.", "structure": {"cell": {"a": 4.836, "b": 6.668, "c": 4.927, "beta": 91.71}, "sites": [["Sr", "1a", 0, 0, 0], ["Zn", "1b", 0, 0.5, 0], ["Co", "2l", 0.5, 0.2643, 0.5], ["F", "2m", 0.3679, 0, 0.7004], ["F", "2n", 0.3194, 0.5, 0.7124], ["F", "4o", 0.1858, 0.2845, 0.2267]], "relaxed_in": "r²SCAN+U (U = 2.3 eV on Co)", "starting_structure": "a calculated one from the Alexandria database"}, "values": {"neel_temperature_K": null, "mean_field_temperature_K": null, "curie_weiss_temperature_K": -11, "model_keeps_the_order": false, "magnon_bandwidth_meV": null, "mean_spins_with_what_they_induce_μB": {"Co": 3.0}, "chief_couplings": [{"pair": "Co–Co", "distance_Å": 3.14, "neighbours": 1, "spins": "parallel", "J_meV": 1.4}, {"pair": "Co–Co", "distance_Å": 3.53, "neighbours": 1, "spins": "opposed", "J_meV": -3.26}, {"pair": "Co–Co", "distance_Å": 4.84, "neighbours": 2, "spins": "opposed", "J_meV": -0.02}, {"pair": "Co–Co", "distance_Å": 4.93, "neighbours": 2, "spins": "parallel", "J_meV": -0.02}, {"pair": "Co–Co", "distance_Å": 5.77, "neighbours": 2, "spins": "opposed", "J_meV": -0.18}, {"pair": "Co–Co", "distance_Å": 5.84, "neighbours": 2, "spins": "parallel", "J_meV": -0.11}, {"pair": "Co–Co", "distance_Å": 5.98, "neighbours": 2, "spins": "parallel", "J_meV": -0.01}, {"pair": "Co–Co", "distance_Å": 6.67, "neighbours": 2, "spins": "opposed", "J_meV": -0.03}, {"pair": "Co–Co", "distance_Å": 6.8, "neighbours": 2, "spins": "opposed", "J_meV": -0.14}, {"pair": "Co–Co", "distance_Å": 7.49, "neighbours": 2, "spins": "opposed", "J_meV": 0.0}]}, "ground_state": {"method": "r²SCAN+U", "program": "dft", "energy_above_hull_meV_per_atom": 75, "magnetic_order": "antiferromagnetic"}, "notes_on_the_results": {"notes": ["They are fitted to E = −Σ J e·e over pairs of unit vectors, so a positive J favours parallel spins. There are 11 couplings, out to 7.5 Å, which take in those of longer bonds. Of the couplings, 1 is too small to tell from none, and taken as none. The fit has no separate term for one bond within that reach, at 7.01 Å, so its coupling is either missing or taken in by others. The fit misses the energies by 0.00 meV per spin, where those energies span 5.2 meV per spin.", "All of one atom's couplings add up to: Co +5.12 meV. In such a sum each counts as positive where it favours this order. In the model, parallel spins lie 4.0 meV per spin above this order, with the structure held.", "Cooled in UppASD, the model ends in a spiral or canted state, 0.04 meV per spin below this order. That gain is 1.5% of the cooled state's energy. In that state the Co–Co pairs at 5.84 Å that are parallel in this order have a mean cosine of −0.31, and the Co–Co pairs at 6.80 Å that are opposed in this order have a mean cosine of −0.38.", "In a classical Monte Carlo (UppASD) the cooled state orders at 6.3 K, against 20 K in mean field. Since that state isn't the collinear order that was calculated, neither of its temperatures is given as a value."]}, "run_times": {"this_property": ["r²SCAN+U single point, 12 runs (24 atoms, 36 k-points, spin-polarised): 8 to 14 s each on 16 vCPUs (AMD EPYC), summing to 2.2 min.", "r²SCAN+U single point, 10 runs (spin-polarised): from 17 s (12 atoms, 60 k-points) to 37 s (24 atoms, 30 k-points) on 4 vCPUs (AMD EPYC), summing to 4.6 min.", "UppASD, classical Heisenberg Monte Carlo temperature scan with the model's ground state (4 spins and 36 couplings per cell, supercells of some thousands of spins): 29 s on 16 vCPUs (AMD EPYC).", "Together these used 62 vCPU-minutes."]}}